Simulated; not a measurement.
{"material": "amorphous Si₆₈Mg₃₂ oxide", "family": "silicate glasses and oxynitrides", "design": {"base": "Si", "second": "Mg", "second_percent": 32, "third": null, "third_percent": 0, "fourth": null, "fourth_percent": 0, "nitrogen": 0}, "nominal_atomic_percent": {"Mg": 11.94, "O": 62.69, "Si": 25.37}, "method": "One cell of this glass, which learned potentials quenched from the melt and DFT then relaxed. One cell's values scatter about the glass's. Springs kept the hot anions from pairing. So fast a quench leaves more disorder than a real glass has, and the composition may really crystallise or unmix. VASP then calculated the cells in r²SCAN+rVV10 at one k-point, without spin. A cell counts as relaxed if no force is over 0.15 eV/Å. A learned potential proposes how the ions follow a strain or a field, and directions in which it slides are pinned. That can leave one cell's modulus a fifth too high. The moduli are Voigt's averages, an upper bound. Neighbours are counted within 1.32 times the cation's usual distance to its three nearest anions, and their means are over the cations. The mean bond length averages each kind of bond's median. The formation energy is from the elements' crystals and molecules, whose runs had their own cutoff and k-meshes, with no correction. The electrons' responses are plain r²SCAN's. The spectrum is of independent electrons on a finer mesh, with the empty bands raised by HSE06's shift. Tauc's line is fitted where α is 30,000 to 200,000 per cm, and no gap is given where it ends well below the cells' lowest transitions. The index is at 633 nm, from ε∞ in a finite field, with that spectrum's dispersion.", "check_against_measurements": {"summary": "Against measurements on dense films and bulk glasses of oxides and oxynitrides, this method's mean error, and its root-mean-square error in a change, were: density 1% low and 5% (45 cases); Young's modulus 18% low and 21% (29 cases); index 1% high and 3% (34 cases); dielectric constant κ 3% low and 37% (76 cases); Tauc gap 13% low and 23% (31 cases, and 1 with no value). Over amorphous materials of all sorts, they were 1% high and 2% for 50 bond lengths, and 1% high and 13% for 53 coordination numbers. No formation energy or thermal conductivity was compared.", "properties": {"density": {"bar": "met", "least_change_taken_as_resolved": "12%"}, "Young's modulus": {"bar": "missed, with an error in a change of 21% (23% among films), against a bar of 11% and 64% for predicting no change", "least_change_taken_as_resolved": "26%"}, "refractive index": {"bar": "missed, with an error in a change of 4.1% among films, against a bar of 3.5% and 19% for predicting no change", "least_change_taken_as_resolved": "7%"}, "dielectric constant κ": {"bar": "missed, with an error in a change of 37% (45% among films), against a bar of 15% and 90% for predicting no change", "least_change_taken_as_resolved": "45%"}, "Tauc gap": {"bar": "missed, with an error in a change of 23%, against a bar of 9% and 39% for predicting no change", "least_change_taken_as_resolved": "26%"}, "mean bond length": {"bar": "missed, with an error in a change of 2.7% among films, against a bar of 2% and 22% for predicting no change", "least_change_taken_as_resolved": "4%"}, "mean coordination number": {"bar": "missed, with an error in a change of 13% (15% among films), against a bar of 10% and 69% for predicting no change", "least_change_taken_as_resolved": "17%"}}}, "atoms_in_the_cell": {"Mg": 12, "O": 62, "Si": 25}, "density_g_per_cm3": 2.617, "youngs_modulus_gpa": 74.448, "mean_coordination": 4.189, "mean_bond_length_angstrom": 1.762, "formation_energy_ev_per_atom": -2.971, "static_dielectric_constant": 6.563, "refractive_index": 1.557, "tauc_gap_ev": 6.106, "bulk_modulus_gpa": 44.948, "shear_modulus_gpa": 30.413, "electronic_dielectric_constant": 2.393, "hse06_gap_between_levels_at_gamma_ev": 5.667, "failures": [], "structure_from_the_learned_potential": {"cubic_cell_side_angstrom": 10.805, "positions_angstrom": {"Mg": [[1.632, 7.773, 9.854], [2.336, 8.514, 1.695], [7.916, 6.0, 7.582], [8.156, 5.877, 1.84], [2.327, 3.681, 6.535], [4.998, 4.673, 6.577], [5.575, 10.533, 2.316], [7.76, 10.293, 4.866], [6.95, 7.769, 0.408], [10.117, 4.062, 7.682], [4.335, 1.634, 7.491], [6.139, 9.404, 8.557]], "O": [[9.699, 10.176, 8.048], [7.068, 2.821, 1.955], [7.021, 0.633, 3.512], [10.482, 1.878, 7.706], [3.313, 7.288, 8.884], [0.483, 6.789, 5.169], [8.354, 0.95, 0.586], [1.315, 0.637, 1.706], [4.645, 6.932, 3.484], [3.538, 4.301, 7.919], [2.051, 7.887, 6.971], [0.468, 5.992, 10.403], [10.641, 2.405, 2.966], [6.805, 5.338, 6.109], [0.635, 3.559, 9.208], [0.967, 0.995, 9.882], [5.54, 8.066, 9.945], [1.666, 9.416, 0.05], [4.358, 2.752, 9.913], [7.122, 2.784, 9.966], [6.888, 5.399, 3.511], [9.2, 4.353, 1.806], [3.774, 3.702, 5.234], [3.239, 7.22, 0.511], [4.439, 4.491, 2.748], [5.312, 9.189, 4.642], [6.728, 10.093, 6.541], [0.951, 0.589, 4.285], [9.504, 9.747, 3.821], [0.693, 8.377, 2.674], [9.138, 5.15, 5.04], [2.292, 2.002, 7.706], [4.327, 0.485, 5.984], [4.287, 6.458, 6.441], [9.429, 0.464, 5.744], [6.145, 6.29, 1.381], [6.996, 9.501, 1.421], [10.295, 8.095, 9.435], [0.47, 9.333, 5.707], [4.955, 5.484, 9.828], [8.892, 7.46, 2.625], [8.032, 9.546, 9.942], [5.744, 1.094, 0.667], [0.824, 3.769, 1.074], [4.558, 8.937, 7.248], [8.524, 6.569, 10.695], [2.514, 2.514, 3.219], [5.81, 2.965, 7.555], [2.715, 8.316, 4.544], [5.058, 2.129, 3.489], [2.688, 4.629, 10.397], [3.331, 0.598, 0.165], [7.946, 1.368, 7.874], [0.538, 4.328, 6.137], [9.667, 9.586, 1.219], [7.37, 3.128, 4.589], [0.463, 4.855, 3.468], [9.746, 5.848, 8.333], [5.111, 0.409, 8.958], [3.973, 9.34, 2.488], [7.98, 7.98, 7.989], [8.218, 3.961, 7.894]], "Si": [[3.945, 4.26, 9.455], [6.69, 2.205, 3.431], [9.019, 8.906, 8.769], [7.566, 4.746, 4.843], [5.458, 5.773, 2.729], [7.141, 2.015, 0.564], [8.272, 10.147, 0.687], [10.58, 10.458, 4.829], [9.328, 0.771, 7.366], [4.347, 7.001, 10.174], [1.13, 4.481, 10.505], [5.179, 9.981, 6.088], [3.896, 3.253, 3.692], [3.621, 7.566, 7.29], [1.213, 1.566, 3.012], [9.816, 6.524, 9.769], [4.152, 8.418, 3.802], [10.775, 5.278, 4.939], [10.585, 3.901, 2.327], [1.424, 8.049, 5.491], [7.218, 2.794, 8.294], [9.943, 8.631, 2.55], [1.776, 0.179, 0.233], [1.025, 2.006, 8.653], [4.628, 1.192, 10.262]]}}, "structure_relaxed_by_dft": {"cubic_cell_side_angstrom": 10.801, "positions_angstrom": {"Mg": [[1.642, 7.768, 9.85], [2.338, 8.494, 1.703], [7.938, 6.006, 7.555], [8.144, 5.869, 1.83], [2.327, 3.677, 6.527], [4.99, 4.676, 6.573], [5.568, 10.523, 2.307], [7.75, 10.285, 4.864], [6.965, 7.772, 0.406], [10.119, 4.056, 7.68], [4.334, 1.636, 7.489], [6.146, 9.407, 8.562]], "O": [[9.702, 10.184, 8.046], [7.063, 2.831, 1.958], [7.016, 0.627, 3.504], [10.477, 1.886, 7.705], [3.324, 7.275, 8.889], [0.477, 6.783, 5.186], [8.357, 0.964, 0.581], [1.322, 0.636, 1.707], [4.642, 6.932, 3.483], [3.527, 4.304, 7.913], [2.043, 7.894, 6.989], [0.478, 5.99, 10.399], [10.633, 2.4, 2.971], [6.792, 5.338, 6.109], [0.643, 3.557, 9.207], [0.965, 0.988, 9.88], [5.556, 8.059, 9.938], [1.666, 9.4, 0.057], [4.354, 2.746, 9.903], [7.12, 2.799, 9.959], [6.873, 5.395, 3.507], [9.188, 4.349, 1.814], [3.773, 3.706, 5.23], [3.252, 7.21, 0.519], [4.421, 4.496, 2.738], [5.31, 9.174, 4.66], [6.731, 10.086, 6.548], [0.954, 0.58, 4.287], [9.493, 9.739, 3.819], [0.687, 8.369, 2.681], [9.128, 5.159, 5.043], [2.296, 1.997, 7.703], [4.323, 0.488, 5.986], [4.273, 6.459, 6.43], [9.42, 0.47, 5.74], [6.137, 6.29, 1.37], [6.993, 9.508, 1.411], [10.301, 8.095, 9.432], [0.454, 9.325, 5.712], [4.97, 5.474, 9.818], [8.867, 7.462, 2.606], [8.037, 9.548, 9.934], [5.748, 1.099, 0.666], [0.818, 3.762, 1.074], [4.552, 8.94, 7.259], [8.527, 6.561, 10.686], [2.508, 2.518, 3.215], [5.801, 2.974, 7.556], [2.707, 8.307, 4.555], [5.058, 2.137, 3.492], [2.697, 4.624, 10.402], [3.335, 0.584, 0.156], [7.936, 1.374, 7.87], [0.536, 4.313, 6.131], [9.668, 9.592, 1.219], [7.372, 3.126, 4.592], [0.46, 4.855, 3.466], [9.767, 5.852, 8.316], [5.125, 0.407, 8.951], [3.967, 9.338, 2.499], [7.991, 7.978, 7.981], [8.22, 3.971, 7.888]], "Si": [[3.947, 4.256, 9.448], [6.689, 2.203, 3.432], [9.028, 8.91, 8.762], [7.557, 4.746, 4.842], [5.447, 5.773, 2.722], [7.141, 2.029, 0.564], [8.274, 10.156, 0.682], [10.57, 10.452, 4.826], [9.321, 0.78, 7.361], [4.363, 6.991, 10.177], [1.138, 4.478, 10.506], [5.176, 9.981, 6.098], [3.89, 3.255, 3.687], [3.618, 7.567, 7.296], [1.212, 1.562, 3.015], [9.822, 6.522, 9.758], [4.147, 8.413, 3.816], [10.769, 5.274, 4.941], [10.577, 3.895, 2.328], [1.416, 8.045, 5.505], [7.214, 2.805, 8.29], [9.93, 8.627, 2.547], [1.777, 0.17, 0.234], [1.026, 2.002, 8.652], [4.632, 1.187, 10.257]]}}, "run_times": ["melt and quench on the learned potential PET-MAD-S 1.6, 6 runs (99 to 102 atoms): 3,602 to 6,885 s each on 4 vCPUs (AMD EPYC, Intel Xeon).", "r²SCAN+rVV10 relaxation in VASP, 6 runs (99 to 102 atoms): 209 to 410 s each on 16 vCPUs (AMD EPYC, Intel Xeon).", "r²SCAN response to a field in VASP, 4 runs (99 to 102 atoms): 480 to 950 s each on 16 vCPUs (Intel Xeon).", "r²SCAN+rVV10 force constants in VASP, 4 runs (99 to 102 atoms): 357 to 541 s each on 16 vCPUs (AMD EPYC, Intel Xeon).", "r²SCAN+rVV10 elastic constants in VASP, 6 runs (99 to 102 atoms): 591 to 962 s each on 16 vCPUs (AMD EPYC, Intel Xeon).", "HSE06 levels in VASP, 4 runs (99 to 102 atoms): 97 to 183 s each on 16 vCPUs (AMD EPYC, Intel Xeon).", "r²SCAN optical spectrum in VASP, 4 runs (99 to 102 atoms): 313 to 469 s each on 16 vCPUs (Intel Xeon).", "r²SCAN response to a field in VASP (again, by damped steps, as the Born charges had missed their sum rule) (102 atoms): 2,446 s on 16 vCPUs (AMD EPYC)."]}